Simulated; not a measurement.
{"formula": "Cu2Mn3Sn(PO4)6", "space_group": "P1", "property": "orbital make-up of the electronic states", "method": {"name": "r²SCAN+U (U = 3 eV on Cu and 1.7 eV on Mn), with Löwdin's projections of the states", "program": "our DFT code", "known_error": "In our tests on eleven compounds of Cr to Ni, VASP's U, which acts on other orbitals than our DFT code's, gave the d states 1 to 9 points more of the valence edge, in one made the lowest empty state another band's, and moved the d states' centre up by up to 0.4 eV and the anion's p down by up to 0.6 in the five where those were compared, while another choice of orbitals often changes a share by 10 to 60% of itself."}, "notes": ["Our DFT code projects the states on free atoms' orbitals, made orthogonal by Löwdin's method, and our own script averages over energy, so counts and shares are approximate.", "A shell's centre is the mean energy of the middle 80% of its filled states, over all its element's atoms, and its marks are the means around their 10% and 90% points. Its count includes its share of the bonds, so a formally empty shell has one too.", "What a shell has below the lowest energy that is counted, as in the 2s bands of N, O and F, is left out, so its count can be short.", "Energies are from the valence-band top, and states are counted down to −12 eV, or −17 for Sn 5s. A shell may have gaps between its marks, so its centre is a mean and needn't be a level. Weight in a distant band can pull a mark far out, and the centre too.", "The U lowers the filled states of the shell that it acts on and raises the empty ones, so these figures depend on its size.", "The shares of the highest filled and the lowest empty state are means over any states that are degenerate with them. Those within 0.3 eV can differ, since a flatter band nearby can outweigh that state.", "The rest of the states lies in shells that aren't named, such as most elements' outer s, or in no orbital, as between the atoms. Most metals' empty p shells aren't projected on, so their neighbours' counts and shares take in part of that weight.", "These states are calculated without spin–orbit coupling, which would split Sn 5p.", "The remaining notes are on the crystal's structure and ground state.", "In our tests on ten oxides and oxychlorides of divalent Cu, the gap in r²SCAN with a U missed measured ones by 0.4 eV on average, and was from 1.0 too narrow to 0.4 too wide.", "r²SCAN+U can choose the wrong magnetic order, or give one to a crystal that really has none.", "Where Cu is beyond divalent, the gap and the moments can be false: r²SCAN with a U gave both to LaCuO₃, whose films are paramagnetic metals (Wang et al., arXiv:2504.07369, 2025).", "With a U, an order of the d orbitals can distort a crystal far more than it really does."], "caution": "The crystal's structure or ground state is in some doubt; see the notes after the results.", "values": {"filled_shells": {"Cu 3d": {"electrons_per_atom": 9.2, "centre_eV": -4.42, "lower_mark_eV": -6.5, "upper_mark_eV": -2.6}, "Mn 3d": {"electrons_per_atom": 4.8, "centre_eV": -4.34, "lower_mark_eV": -7.4, "upper_mark_eV": -1.3}, "Sn 5s": {"electrons_per_atom": 0.6, "centre_eV": -9.47, "lower_mark_eV": -10.9, "upper_mark_eV": -4.9}, "Sn 5p": {"electrons_per_atom": 0.9, "centre_eV": -6.92, "lower_mark_eV": -9.8, "upper_mark_eV": -3.6}, "P 3p": {"electrons_per_atom": 1.0, "centre_eV": -6.2, "lower_mark_eV": -8.0, "upper_mark_eV": -3.3}, "O 2p": {"electrons_per_atom": 5.1, "centre_eV": -4.01, "lower_mark_eV": -8.0, "upper_mark_eV": -1.5}}, "shares_within_0.3_eV_of_the_valence_band_top_percent": {"O 2p": 48, "Mn 3d": 41, "Cu 3d": 3, "P 3p": 1, "the rest": 6}, "shares_within_0.3_eV_of_the_conduction_band_bottom_percent": {"Cu 3d": 39, "O 2p": 27, "Mn 3d": 26, "P 3p": 1, "the rest": 7}, "shares_of_the_highest_filled_state_percent": {"O 2p": 49, "Mn 3d": 40, "Cu 3d": 5, "P 3p": 1, "the rest": 6}, "shares_of_the_lowest_empty_state_percent": {"Cu 3d": 67, "O 2p": 16, "Mn 3d": 9, "P 3p": 1, "the rest": 6}, "other_spins_edge_below_the_valence_band_top_eV": 0.96, "other_spins_edge_above_the_conduction_band_bottom_eV": 0.01, "top_and_bottom_have_opposite_spins": false}, "structure": {"cell": {"a": 8.266, "b": 8.284, "c": 8.558, "alpha": 93.32, "beta": 116.71, "gamma": 118.34}, "sites": [["Cu", "1a", 0, 0, 0], ["Cu", "1a", 0.0134, 0.5003, 0.5169], ["Mn", "1a", 0.2999, 0.3633, 0.6701], ["Mn", "1a", 0.2998, 0.8699, 0.168], ["Mn", "1a", 0.719, 0.1448, 0.8676], ["Sn", "1a", 0.7191, 0.6432, 0.3679], ["P", "1a", 0.1955, 0.4611, 0.2535], ["P", "1a", 0.2349, 0.956, 0.493], ["P", "1a", 0.4855, 0.2455, 0.0492], ["P", "1a", 0.5289, 0.7624, 0.9808], ["P", "1a", 0.789, 0.5427, 0.7605], ["P", "1a", 0.8034, 0.0678, 0.5587], ["O", "1a", 0.0202, 0.2599, 0.0878], ["O", "1a", 0.0474, 0.7502, 0.4653], ["O", "1a", 0.1606, 0.4476, 0.4146], ["O", "1a", 0.1775, 0.6204, 0.1893], ["O", "1a", 0.2038, 0.9496, 0.3017], ["O", "1a", 0.2081, 0.1125, 0.5503], ["O", "1a", 0.3066, 0.0829, 0.0725], ["O", "1a", 0.3541, 0.5996, 0.7903], ["O", "1a", 0.3751, 0.3228, 0.9182], ["O", "1a", 0.4122, 0.8269, 0.0331], ["O", "1a", 0.4139, 0.4893, 0.3101], ["O", "1a", 0.4464, 0.9811, 0.6425], ["O", "1a", 0.5612, 0.4965, 0.6759], ["O", "1a", 0.5934, 0.1704, 0.9902], ["O", "1a", 0.5979, 0.0393, 0.41], ["O", "1a", 0.6672, 0.7141, 0.1344], ["O", "1a", 0.6772, 0.4006, 0.2456], ["O", "1a", 0.7031, 0.9265, 0.9515], ["O", "1a", 0.8105, 0.3823, 0.8279], ["O", "1a", 0.8289, 0.9007, 0.5224], ["O", "1a", 0.8355, 0.0799, 0.7536], ["O", "1a", 0.8369, 0.5522, 0.6012], ["O", "1a", 0.9537, 0.7414, 0.9187], ["O", "1a", 0.9949, 0.2658, 0.5861]], "relaxed_in": "r²SCAN+U (U = 3 eV on Cu and 1.7 eV on Mn)", "starting_structure": "a calculated one from the Alexandria database"}, "ground_state": {"method": "r²SCAN+U", "program": "our DFT code", "energy_above_hull_meV_per_atom": 58, "magnetic_order": "ferrimagnetic"}, "notes_on_the_results": {"notes": ["The remaining notes are on the crystal's structure and ground state.", "The crystal's relaxation began in space group R3 with 36 atoms in the primitive cell, and didn't keep that symmetry.", "The electrons with a U may settle in several states, and this is the lowest that a search found in this cell."]}, "run_times": {"this_property": ["Our DFT code, r²SCAN+U single point with density of states (36 atoms, 100 k-points, 576-point k-mesh for the density of states, spin-polarised): 14 min on 16 vCPUs (AMD EPYC)."]}}